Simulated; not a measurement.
{"series": "on hydroxylated monoclinic HfO₂(-111), with 2.3 terminal OH and 2.3 bridging OH per nm²: GaMe₃ loses one Me after another, the first as it arrives from the gas", "what_changes": "the number of ligands already lost", "about": "These values are gathered from the members' own records, and the series may have further members that aren't given here. A pair of members is compared in the methods that have both. The methods disagree on it if two put it in opposite orders, each by more than any stated margin, and it's otherwise too close to tell if one is within that margin. Signs are counted likewise. A percentage is null where the mean size is within the margin. Agreement between methods doesn't show that they're right.", "quantities": [{"quantity": "the barrier from the lowest earlier minimum on the surface to the saddle, in eV", "methods_and_checks": ["Plane-wave PAW DFT on slabs in VASP 6.6.1, with no zero-point terms. A learned potential proposed the structures, r²SCAN+rVV10 converged them, and any other method is a single point on those. This sort of step missed our check against measurements. Against 4 measured apparent activation energies, of silanes with silica's OH and of water with Al–CH₃, with zero-point terms added, r²SCAN+rVV10 was off by 0.27 eV on average (31% of their mean size), and too low in 2. On the same structures the error was 0.26 eV (30%) in HSE06-D3(BJ), 0.28 eV (33%) in rev-vdW-DF2, 0.48 eV (56%) in RPBE. Of 5 differences over 0.3 eV between those cases, r²SCAN+rVV10 had the right sign in 3, and was off by 0.45 eV (55%) on average. One reference was measured in supercritical CO₂, and one is our slope through two measured rates. No barrier of a metal precursor, or on a nitride, was checked. As a rough test of energies, one molecule's ligand exchanges in r²SCAN+rVV10 released this share of a whole cycle's measured heat, which includes the film's condensation: 72% for Al₂O₃. These checks, and any counts of repeated searches, are from calculations in our DFT code, another code. On our DFT code's structures for 81 cases, VASP's barriers and energies differed from that code's by a mean 0.016 eV in r²SCAN+rVV10 (1.4% of their mean size), by 0.009 eV or less in HSE06-D3(BJ) and RPBE (under 1%), and by 0.031 eV in rev-vdW-DF2 (3%). In the 38 quickest of 64 cases that were repeated whole, r²SCAN+rVV10's values differed by a median 0.013 eV (1%). But three of those searches ended with another path or site, and had values up to fourfold, or 1.5 eV, apart. RPBE has no dispersion term, so can put a state that dispersion binds, as it does a large adsorbed molecule, far too high. The methods' agreement is therefore also counted without it."], "members": [{"member": "0", "note": "Its own record lists a doubt.", "r²SCAN+rVV10": 0.77, "HSE06-D3(BJ)": 0.74, "rev-vdW-DF2": 0.64, "RPBE": 0.27}, {"member": "1", "r²SCAN+rVV10": 1.65, "HSE06-D3(BJ)": 1.71, "rev-vdW-DF2": 1.55, "RPBE": 1.54}], "agreement": {"margin": 0.03, "all methods but RPBE": {"on_each_member's_sign": {"agree": 2, "disagree": 0}, "on_each_pair's_order": {"agree": 1, "disagree": 0}}, "all methods": {"on_each_member's_sign": {"agree": 2, "disagree": 0}, "on_each_pair's_order": {"agree": 1, "disagree": 0}}, "HSE06-D3(BJ) against r²SCAN+rVV10": {"on_each_member's_sign": {"agree": 2, "disagree": 0}, "on_each_pair's_order": {"agree": 1, "disagree": 0}, "mean_difference": 0.015, "mean_absolute_difference_as_percent_of_the_mean_size": 3.7, "mean_absolute_difference_in_changes_between_members_as_percent_of_their_mean_size": 10.2}, "rev-vdW-DF2 against r²SCAN+rVV10": {"on_each_member's_sign": {"agree": 2, "disagree": 0}, "on_each_pair's_order": {"agree": 1, "disagree": 0}, "mean_difference": -0.115, "mean_absolute_difference_as_percent_of_the_mean_size": 9.5, "mean_absolute_difference_in_changes_between_members_as_percent_of_their_mean_size": 3.4}, "RPBE against r²SCAN+rVV10": {"on_each_member's_sign": {"agree": 2, "disagree": 0}, "on_each_pair's_order": {"agree": 1, "disagree": 0}, "mean_difference": -0.305, "mean_absolute_difference_as_percent_of_the_mean_size": 25.2, "mean_absolute_difference_in_changes_between_members_as_percent_of_their_mean_size": 44.3}}}, {"quantity": "the largest rise on the whole way from the reactants to the products, any desorption included, in eV", "methods_and_checks": ["Plane-wave PAW DFT on slabs in VASP 6.6.1, with no zero-point terms. A learned potential proposed the structures, r²SCAN+rVV10 converged them, and any other method is a single point on those. This sort of step missed our check against measurements. Against 4 measured apparent activation energies, of silanes with silica's OH and of water with Al–CH₃, with zero-point terms added, r²SCAN+rVV10 was off by 0.27 eV on average (31% of their mean size), and too low in 2. On the same structures the error was 0.26 eV (30%) in HSE06-D3(BJ), 0.28 eV (33%) in rev-vdW-DF2, 0.48 eV (56%) in RPBE. Of 5 differences over 0.3 eV between those cases, r²SCAN+rVV10 had the right sign in 3, and was off by 0.45 eV (55%) on average. One reference was measured in supercritical CO₂, and one is our slope through two measured rates. No barrier of a metal precursor, or on a nitride, was checked. As a rough test of energies, one molecule's ligand exchanges in r²SCAN+rVV10 released this share of a whole cycle's measured heat, which includes the film's condensation: 72% for Al₂O₃. These checks, and any counts of repeated searches, are from calculations in our DFT code, another code. On our DFT code's structures for 81 cases, VASP's barriers and energies differed from that code's by a mean 0.016 eV in r²SCAN+rVV10 (1.4% of their mean size), by 0.009 eV or less in HSE06-D3(BJ) and RPBE (under 1%), and by 0.031 eV in rev-vdW-DF2 (3%). In the 38 quickest of 64 cases that were repeated whole, r²SCAN+rVV10's values differed by a median 0.013 eV (1%). But three of those searches ended with another path or site, and had values up to fourfold, or 1.5 eV, apart. RPBE has no dispersion term, so can put a state that dispersion binds, as it does a large adsorbed molecule, far too high. The methods' agreement is therefore also counted without it."], "members": [{"member": "0", "note": "Its own record lists a doubt.", "r²SCAN+rVV10": 0.77, "HSE06-D3(BJ)": 0.74, "rev-vdW-DF2": 0.64, "RPBE": 0.64}, {"member": "1", "r²SCAN+rVV10": 1.65, "HSE06-D3(BJ)": 1.71, "rev-vdW-DF2": 1.55, "RPBE": 1.54}], "agreement": {"margin": 0.03, "all methods but RPBE": {"on_each_member's_sign": {"agree": 2, "disagree": 0}, "on_each_pair's_order": {"agree": 1, "disagree": 0}}, "all methods": {"on_each_member's_sign": {"agree": 2, "disagree": 0}, "on_each_pair's_order": {"agree": 1, "disagree": 0}}, "HSE06-D3(BJ) against r²SCAN+rVV10": {"on_each_member's_sign": {"agree": 2, "disagree": 0}, "on_each_pair's_order": {"agree": 1, "disagree": 0}, "mean_difference": 0.015, "mean_absolute_difference_as_percent_of_the_mean_size": 3.7, "mean_absolute_difference_in_changes_between_members_as_percent_of_their_mean_size": 10.2}, "rev-vdW-DF2 against r²SCAN+rVV10": {"on_each_member's_sign": {"agree": 2, "disagree": 0}, "on_each_pair's_order": {"agree": 1, "disagree": 0}, "mean_difference": -0.115, "mean_absolute_difference_as_percent_of_the_mean_size": 9.5, "mean_absolute_difference_in_changes_between_members_as_percent_of_their_mean_size": 3.4}, "RPBE against r²SCAN+rVV10": {"on_each_member's_sign": {"agree": 2, "disagree": 0}, "on_each_pair's_order": {"agree": 1, "disagree": 0}, "mean_difference": -0.12, "mean_absolute_difference_as_percent_of_the_mean_size": 9.9, "mean_absolute_difference_in_changes_between_members_as_percent_of_their_mean_size": 2.3}}}, {"quantity": "the reaction energy, in eV", "methods_and_checks": ["Plane-wave PAW DFT on slabs in VASP 6.6.1, with no zero-point terms. A learned potential proposed the structures, r²SCAN+rVV10 converged them, and any other method is a single point on those. This sort of step missed our check against measurements. Against 4 measured apparent activation energies, of silanes with silica's OH and of water with Al–CH₃, with zero-point terms added, r²SCAN+rVV10 was off by 0.27 eV on average (31% of their mean size), and too low in 2. On the same structures the error was 0.26 eV (30%) in HSE06-D3(BJ), 0.28 eV (33%) in rev-vdW-DF2, 0.48 eV (56%) in RPBE. Of 5 differences over 0.3 eV between those cases, r²SCAN+rVV10 had the right sign in 3, and was off by 0.45 eV (55%) on average. One reference was measured in supercritical CO₂, and one is our slope through two measured rates. No barrier of a metal precursor, or on a nitride, was checked. As a rough test of energies, one molecule's ligand exchanges in r²SCAN+rVV10 released this share of a whole cycle's measured heat, which includes the film's condensation: 72% for Al₂O₃. These checks, and any counts of repeated searches, are from calculations in our DFT code, another code. On our DFT code's structures for 81 cases, VASP's barriers and energies differed from that code's by a mean 0.016 eV in r²SCAN+rVV10 (1.4% of their mean size), by 0.009 eV or less in HSE06-D3(BJ) and RPBE (under 1%), and by 0.031 eV in rev-vdW-DF2 (3%). In the 38 quickest of 64 cases that were repeated whole, r²SCAN+rVV10's values differed by a median 0.013 eV (1%). But three of those searches ended with another path or site, and had values up to fourfold, or 1.5 eV, apart. RPBE has no dispersion term, so can put a state that dispersion binds, as it does a large adsorbed molecule, far too high. The methods' agreement is therefore also counted without it."], "members": [{"member": "0", "note": "Its own record lists a doubt.", "r²SCAN+rVV10": -2.24, "HSE06-D3(BJ)": -2.24, "rev-vdW-DF2": -1.99, "RPBE": -1.34}, {"member": "1", "r²SCAN+rVV10": 0.65, "HSE06-D3(BJ)": 0.7, "rev-vdW-DF2": 0.47, "RPBE": 0.01}], "agreement": {"margin": 0.03, "all methods but RPBE": {"on_each_member's_sign": {"agree": 2, "disagree": 0}, "on_each_pair's_order": {"agree": 1, "disagree": 0}}, "all methods": {"on_each_member's_sign": {"agree": 1, "disagree": 0, "too_close_to_tell": 1}, "on_each_pair's_order": {"agree": 1, "disagree": 0}}, "HSE06-D3(BJ) against r²SCAN+rVV10": {"on_each_member's_sign": {"agree": 2, "disagree": 0}, "on_each_pair's_order": {"agree": 1, "disagree": 0}, "mean_difference": 0.025, "mean_absolute_difference_as_percent_of_the_mean_size": 1.7, "mean_absolute_difference_in_changes_between_members_as_percent_of_their_mean_size": 1.7}, "rev-vdW-DF2 against r²SCAN+rVV10": {"on_each_member's_sign": {"agree": 2, "disagree": 0}, "on_each_pair's_order": {"agree": 1, "disagree": 0}, "mean_difference": 0.035, "mean_absolute_difference_as_percent_of_the_mean_size": 14.9, "mean_absolute_difference_in_changes_between_members_as_percent_of_their_mean_size": 14.9}, "RPBE against r²SCAN+rVV10": {"on_each_member's_sign": {"agree": 1, "disagree": 0, "too_close_to_tell": 1}, "on_each_pair's_order": {"agree": 1, "disagree": 0}, "mean_difference": 0.13, "mean_absolute_difference_as_percent_of_the_mean_size": 53.3, "mean_absolute_difference_in_changes_between_members_as_percent_of_their_mean_size": 53.3}}}]}